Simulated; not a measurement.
{"formula": "Cs3Tl2Cl9", "space_group": "R-3c", "property": "surface energy and band edges", "of": {"face": "(0 1 -1 2)", "termination": "half a plane of Cl, with Cs at 1.17 Å beneath it as cut"}, "method": {"name": "r²SCAN+rVV10 on a slab, with HSE06 for the band edges that are marked so", "program": "dft", "known_error": "In our tests on ten faces, ionisation energies were on average 0.4 eV off in HSE06 and 0.8 in r²SCAN, and up to 1.1 and 1.7 too low (MgO), and seven faces' affinities 0.3 and 0.4 eV off on average, and up to 0.9 and 1.2; the surface energy is untested."}, "notes": ["The cut leaves half of one plane on each side, and a face that ends in a whole plane can have very different values.", "The cut breaks 16.5 Cs–Cl (3.65 to 3.74 Å) bonds per nm², for the two new faces together.", "The slab is bare and stoichiometric. A learned potential (PET-OMat) chose its cut and starting positions, from which r²SCAN+rVV10 relaxed it, with its middle held. A reconstruction may have been missed.", "The remaining notes are on the crystal's structure and ground state.", "The gap of a halide in r²SCAN+rVV10 is typically 25 to 35% too narrow, by our tests."], "values": {"surface_energy_J_per_m2": 0.19, "ionisation_energy_eV": 7.51, "electron_affinity_eV": 4.93, "ionisation_energy_hse06_eV": 8.04, "electron_affinity_hse06_eV": 4.67, "gap_at_face_eV": 2.57, "tensile_surface_stress_averaged_over_directions_N_per_m": 0.2, "outer_atoms_move_out_from_slab_middle_A": {"Cl": 0.0}}, "structure": {"cell": {"a": 12.75, "c": 18.102}, "sites": [["Cs", "18e", 0.3384, 0, 0.25], ["Tl", "12c", 0, 0, 0.1474], ["Cl", "18e", 0.8422, 0, 0.25], ["Cl", "36f", 0.0036, 0.1783, 0.4134]], "relaxed_in": "r²SCAN+rVV10", "starting_structure": "a measured one from the Crystallography Open Database", "slab": {"atoms": 84, "thickness_A": 21.0, "surface_cell": {"a": 9.52, "b": 12.75, "gamma": 90.0}}}, "ground_state": {"method": "r²SCAN+rVV10", "program": "dft", "energy_above_hull_meV_per_atom": 0, "magnetic_order": "none"}, "notes_on_the_results": {"notes": ["The values leave out spin–orbit coupling, which takes the crystal's gap from 2.57 to 2.58 eV, and can move both band edges.", "Another cut of this face gives 0.29 J/m²."]}, "run_times": {"this_property": ["The learned potential PET-OMat, first guess at the structure, which DFT may not use (28 atoms): 10 s on 4 vCPUs (AMD EPYC).", "The learned potential PET-OMat, screening and relaxations of candidate slabs, 3 runs (at most 128 atoms): from 96 s (1 face) to 9.4 min (13 faces) on 16 vCPUs, summing to 13 min.", "r²SCAN+rVV10 relaxation in a fixed cell, 8 runs (4 k-points, cell with vacuum): from 46 s (56 atoms, 5 steps) to 2.1 min (56 atoms, 9 steps) on 16 vCPUs (Intel Xeon), summing to 11 min.", "r²SCAN+rVV10 single point, 13 runs: from 13 s (28 atoms, 3×3×3 k-mesh) to 2.5 min (84 atoms, 6 k-points, cell with vacuum) on 16 vCPUs, summing to 11 min.", "r²SCAN+rVV10 single point, 2 runs (28 atoms, 24 k-points): 42 s each on 4 vCPUs (Intel Xeon).", "r²SCAN+rVV10 single point with band energies, 5 runs: from 10 s (28 atoms, 3×3×3 k-mesh, bands at 1 k-point) to 3.5 min (84 atoms, 6 k-points, bands at 14 k-points, cell with vacuum) on 16 vCPUs, summing to 8.2 min.", "HSE06 single point with band energies (28 atoms, 3×3×3 k-mesh, bands at 2 k-points): 59 s on 32 vCPUs (Intel Xeon).", "HSE06 single point, 4 runs (56 atoms, cell with vacuum): from 2.0 min (2 k-points) to 3.4 min (4 k-points) on 16 vCPUs (Intel Xeon), summing to 11 min.", "Together these used 15 vCPU-hours.", "These runs were for 4 cuts of its faces together."]}}